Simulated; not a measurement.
{"formula": "Ba5NbN4F2", "space_group": "Amm2", "property": "band gap", "method": {"name": "HSE06, without phonons or spin–orbit coupling", "program": "dft", "known_error": "We have no test on such magnets, and in our tests on 44 magnetic insulators of 3d metals HSE06 missed the measured gap by 0.7 eV on average."}, "notes": ["Whether the gap is direct is judged in the zone of the magnetic cell, which is twice as large as the crystal's primitive cell and folds its bands.", "The remaining notes are on the crystal's structure and ground state.", "r²SCAN can choose the wrong magnetic order, or give one to a crystal that really has none."], "values": {"band_gap_eV": 0.79, "gap_type": "indirect", "least_direct_gap_eV": 1.17}, "structure": {"cell": {"a": 7.869, "b": 10.44, "c": 6.378}, "sites": [["Ba", "2a", 0, 0, 0], ["Ba", "8f", 0.2747, 0.1765, 0.484], ["Nb", "2b", 0.5, 0, 0.9936], ["N", "4c", 0.2981, 0, 0.1745], ["N", "4e", 0.5, 0.1546, 0.8146], ["F", "4d", 0, 0.2356, 0.7636]], "relaxed_in": "r²SCAN", "starting_structure": "a calculated one from the Alexandria database"}, "ground_state": {"method": "r²SCAN", "program": "dft", "energy_above_hull_meV_per_atom": 63, "band_gap_eV": 0.51, "magnetic_order": "antiferromagnetic"}, "notes_on_the_results": {"notes": ["The remaining notes are on the crystal's structure and ground state.", "Each spin is spread over several atoms or lies between them. The spin density's absolute value adds up to 0.88 μB per formula unit, and the moments within atomic spheres, without their signs, to 0.14. The state that counts as parallel spins has a net moment of 1.00 μB per formula unit."]}, "run_times": {"this_property": ["HSE06 single point with band energies (24 atoms, 18 k-points, bands at 7 k-points, spin-polarised): 2.0 min on 16 vCPUs (Intel Xeon).", "PBEsol+U single point (24 atoms, 6 k-points, spin-polarised): 26 s on 4 vCPUs (Intel Xeon).", "HSE06 single point (24 atoms, 18 k-points, spin-polarised): 7.6 min on 16 vCPUs (Intel Xeon).", "Together these used 2.6 vCPU-hours."]}}